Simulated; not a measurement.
{"material": "amorphous SiO₂/largely crystalline HfO₂ with an oxide layer of 75% Sr and 25% Ge", "family": "dipole layers between amorphous silica and largely crystalline hafnia", "design": {"dopant": "Ge", "codopant": "Sr", "share": 75}, "added_cations_1e14_per_cm2": {"Ge": 1.81, "Sr": 5.44}, "method": "Learned potentials made this structure. NEP89 quenched the two films, and PET-MAD relaxed them, and then, with every mass set to 25 u, melted the middle of the stack at 5000 K, held it at 3200 K for 4.5 ps, cooled it to 1400 K in 9 ps and then to 100 K, and relaxed it. r²SCAN at 500 eV (PAW, Γ point, dipole correction) then relaxed it for up to 12 steps, towards 0.12 eV/Å. Atoms tagged 0 stayed where the potentials put them, and those tagged 2 moved as one body. The undoped stacks' and crystalline oxides' values were calculated beforehand in the DFT code, with the same PAW files. A threshold shift is the vacuum step of a blank, which is the same stack with a layer of HfO₂, less this stack's.", "check_against_measurements": "This method missed its check: for six elements, differences between mean shifts were 0.32 V off, where 0.25 was allowed and predicting no change gives 0.44. That supports a large change's direction, and not its size. The other quantities are unchecked. No measured shift was compared for Ge. Measured with Sr alone, in other stacks: the most negative of five caps of unknown dose (Kirsch et al., Applied Physics Letters, 2008), whose shifts were 0.25 to 0.6 V in size (Sivasubramani et al., VLSI Symposium 2007).", "limits": "There is no silicon channel, gate metal or fixed charge, and the layer was put at the interface by hand. The potentials have no explicit long-range electrostatics. PET-MAD's energies favour large dipoles more than r²SCAN's do, so it probably exaggerates differences between layers. The slab's free faces can set its gap. The melt's height is fixed by an assumed volume for each oxide, which the added thickness mostly repeats.", "note": "This is one small glass. Its step scatters from glass to glass by 0.6 to 1.2 V, depending on the layer, so only the mean of many is a prediction. A state's shares are as the DFT code divides it among the atoms, and another division would give other shares.", "zero_of_the_shifts": "The blank only adds HfO₂ to HfO₂, which should shift nothing, yet its vacuum step lies 0.26 ± 0.05 V from that of the stack with no layer, for an unknown cause. So the zero of these shifts is unsure by about that much, and those from the blank were mostly more negative than the measured ones.", "threshold_shift_of_all_cells_V": {"mean": -0.923, "standard_error": 0.083, "cells": 128, "mean_from_the_stack_with_no_layer": -0.659}, "r2SCAN": {"vacuum_step_hafnia_less_silica_eV": -1.684, "slab_gap_eV": 3.683, "highest_filled_state_shares": {"O": 0.95, "Si": 0.0, "Hf": 0.03, "Sr": 0.02, "Ge": 0.0}, "lowest_empty_state_shares": {"O": 0.4, "Si": 0.01, "Hf": 0.58, "Sr": 0.01, "Ge": 0.0}, "threshold_shift_V": 0.936, "largest_force_left_eV_per_angstrom": 0.068, "dopants": {"Ge": {"effective_coordination_number": 3.98, "oxygen_bond_angstrom": 1.757, "share_of_its_oxygens_on_Si": 0.0, "share_of_its_oxygens_on_Hf": 0.71}, "Sr": {"effective_coordination_number": 5.28, "oxygen_bond_angstrom": 2.545, "share_of_its_oxygens_on_Si": 0.43, "share_of_its_oxygens_on_Hf": 0.71}}, "Si_O_Si_bridges": 44, "oxygens_on_one_Si": 9, "O_O_bonds": 0}, "structure_from_the_learned_potentials": {"cell_angstrom": [10.5, 10.5, 29.0], "elements": "O Si Si O Si Si O O O O O O O O Si Si O Si O O Si O Si O O O O O O O O O Si Si Si Si O Si O O O O O O O O O Si Si Si O O Si O Si Si Si O O Si O Si O O O O O O O O Si O O O O Hf O Hf Hf O O Hf O O Hf O O O O O O O O O Hf O O O O Hf Hf O Hf Hf Hf O O Hf O Hf O O Hf Hf Hf O Hf O Hf Hf O Hf O O O O O O O O O O O O Hf O O Hf O O Hf Hf O O Sr O O Sr O O O Sr O Ge O O O Sr Sr O Sr Ge", "tags": "001111010100100111101010100001111000001110011111100001000101111000001001212112212111211222221112121212211222212222211212111111122121111222211212111111111111111111", "positions_angstrom": [[3.792, 8.636, 7.652], [7.759, 6.128, 5.918], [9.528, 1.064, 9.33], [6.91, 9.192, 11.84], [0.006, 8.74, 8.898], [2.05, 9.541, 11.172], [2.529, 9.743, 5.722], [4.193, 5.009, 9.83], [0.84, 8.974, 7.526], [9.702, 7.348, 8.978], [9.82, 1.981, 8.054], [0.315, 0.647, 6.034], [0.941, 8.786, 10.23], [5.934, 2.507, 5.628], [5.158, 8.145, 8.393], [7.365, 0.262, 11.284], [8.956, 10.436, 12.006], [3.151, 1.245, 9.116], [2.798, 8.489, 12.1], [5.305, 6.587, 8.01], [4.283, 9.119, 17.253], [7.894, 6.068, 7.53], [6.209, 2.917, 11.453], [7.062, 10.428, 5.582], [6.166, 2.83, 9.847], [6.581, 5.103, 5.47], [7.075, 1.338, 7.78], [5.059, 8.904, 5.345], [7.426, 7.683, 5.51], [7.116, 6.73, 10.967], [5.148, 8.207, 10.011], [6.125, 0.206, 10.129], [8.039, 5.421, 11.25], [0.003, 4.905, 6.057], [1.467, 10.311, 6.807], [2.9, 5.617, 5.852], [6.392, 8.9, 7.65], [5.436, 4.038, 5.936], [4.678, 3.264, 11.855], [5.173, 7.248, 12.598], [8.184, 1.32, 10.156], [0.161, 3.307, 5.904], [8.515, 2.015, 5.731], [7.196, 4.143, 11.894], [0.463, 8.925, 14.942], [0.183, 1.361, 10.446], [2.908, 2.685, 9.932], [10.303, 0.901, 11.98], [6.095, 1.411, 9.05], [7.073, 1.446, 6.162], [10.377, 5.223, 7.656], [4.625, 1.343, 8.36], [3.629, 8.592, 6.016], [8.716, 5.014, 9.805], [6.535, 8.962, 6.011], [9.963, 1.967, 6.434], [4.356, 5.309, 8.275], [2.635, 4.855, 11.808], [9.2, 5.596, 5.336], [3.55, 3.912, 10.851], [2.94, 0.074, 10.263], [6.023, 7.891, 11.361], [9.478, 9.984, 8.947], [1.372, 5.433, 5.384], [4.016, 4.548, 5.264], [2.956, 5.472, 7.477], [5.168, 4.098, 7.551], [2.117, 0.875, 7.881], [10.105, 2.077, 13.012], [3.246, 7.139, 5.444], [9.157, 5.873, 8.509], [1.123, 10.422, 12.3], [4.266, 7.46, 23.736], [4.627, 1.127, 20.222], [0.769, 10.275, 23.691], [5.897, 9.828, 19.563], [3.973, 8.956, 20.108], [0.768, 3.655, 22.201], [4.269, 8.906, 22.214], [2.684, 4.129, 17.31], [6.02, 5.07, 21.719], [2.605, 4.163, 19.284], [5.583, 8.42, 17.999], [9.167, 5.763, 12.306], [4.268, 3.654, 22.203], [3.959, 5.166, 14.39], [0.508, 3.748, 15.326], [6.02, 10.32, 21.729], [0.767, 5.02, 23.676], [7.766, 10.274, 23.69], [7.77, 5.021, 23.676], [2.518, 5.068, 21.72], [6.744, 0.82, 18.592], [0.486, 6.445, 16.375], [2.901, 0.446, 19.696], [7.766, 2.216, 23.732], [2.972, 7.728, 14.876], [7.766, 7.461, 23.734], [2.052, 1.932, 18.721], [6.017, 6.316, 23.306], [5.832, 1.097, 16.5], [4.266, 2.214, 23.734], [0.768, 8.908, 22.216], [3.292, 6.568, 13.125], [9.288, 9.871, 15.971], [2.519, 2.54, 21.918], [9.518, 7.794, 21.924], [7.768, 8.907, 22.215], [9.517, 10.32, 21.734], [6.008, 2.527, 19.501], [6.017, 7.793, 21.923], [2.517, 10.321, 21.731], [9.517, 6.315, 23.306], [9.516, 1.073, 23.315], [2.518, 6.316, 23.306], [0.918, 9.098, 20.028], [9.513, 4.869, 19.531], [0.768, 2.216, 23.73], [9.483, 8.163, 19.412], [6.017, 1.069, 23.313], [9.396, 9.016, 17.713], [4.376, 4.006, 15.99], [3.352, 6.03, 19.283], [2.847, 8.41, 17.588], [0.309, 0.853, 16.131], [3.002, 2.005, 15.688], [8.397, 6.468, 19.147], [9.517, 2.541, 21.92], [4.272, 10.272, 23.688], [4.183, 0.053, 18.078], [4.269, 5.02, 23.676], [5.698, 2.563, 15.193], [5.319, 2.75, 17.692], [7.654, 8.938, 20.09], [2.272, 7.632, 19.366], [9.519, 5.068, 21.718], [6.016, 2.541, 21.92], [7.766, 3.656, 22.201], [2.518, 7.794, 21.924], [0.769, 3.921, 20.104], [1.405, 2.418, 16.658], [2.518, 1.071, 23.314], [7.699, 3.698, 19.943], [0.768, 7.461, 23.735], [5.873, 6.06, 19.109], [4.409, 3.708, 20.062], [8.5, 5.072, 15.328], [0.526, 4.296, 12.844], [9.968, 4.164, 17.721], [7.708, 0.752, 15.94], [1.154, 6.515, 13.553], [2.493, 10.305, 14.538], [0.472, 6.626, 19.387], [1.259, 7.369, 15.1], [8.298, 8.569, 14.885], [4.764, 9.796, 15.843], [6.781, 1.57, 12.236], [9.495, 8.118, 12.821], [8.043, 2.717, 14.337], [5.498, 5.369, 16.787], [6.634, 6.814, 15.185], [10.013, 4.965, 16.14]]}, "structure_after_r2SCAN": {"cell_angstrom": [10.5, 10.5, 29.0], "elements": "O Si Si O Si Si O O O O O O O O Si Si O Si O O Si O Si O O O O O O O O O Si Si Si Si O Si O O O O O O O O O Si Si Si O O Si O Si Si Si O O Si O Si O O O O O O O O Si O O O O Hf O Hf Hf O O Hf O O Hf O O O O O O O O O Hf O O O O Hf Hf O Hf Hf Hf O O Hf O Hf O O Hf Hf Hf O Hf O Hf Hf O Hf O O O O O O O O O O O O Hf O O Hf O O Hf Hf O O Sr O O Sr O O O Sr O Ge O O O Sr Sr O Sr Ge", "tags": "001111010100100111101010100001111000001110011111100001000101111000001001212112212111211222221112121212211222212222211212111111122121111222211212111111111111111111", "positions_angstrom": [[3.792, 8.636, 7.652], [7.759, 6.128, 5.918], [9.548, 1.051, 9.314], [7.047, 9.179, 11.738], [-0.0, 8.736, 8.888], [2.078, 9.565, 11.112], [2.529, 9.743, 5.722], [4.235, 5.014, 9.832], [0.84, 8.974, 7.526], [9.703, 7.342, 8.992], [9.82, 1.981, 8.054], [0.315, 0.647, 6.034], [0.942, 8.799, 10.214], [5.934, 2.507, 5.628], [5.158, 8.145, 8.393], [7.424, 0.296, 11.265], [9.015, 10.513, 12.023], [3.152, 1.266, 9.096], [2.868, 8.52, 12.001], [5.305, 6.587, 8.01], [4.302, 9.286, 17.036], [7.894, 6.068, 7.53], [6.223, 2.922, 11.443], [7.062, 10.428, 5.582], [6.19, 2.844, 9.836], [6.581, 5.103, 5.47], [7.075, 1.338, 7.78], [5.059, 8.904, 5.345], [7.426, 7.683, 5.51], [7.064, 6.702, 10.821], [5.142, 8.258, 10.0], [6.16, 0.237, 10.131], [8.016, 5.445, 11.196], [0.003, 4.905, 6.057], [1.467, 10.311, 6.807], [2.9, 5.617, 5.852], [6.392, 8.9, 7.65], [5.436, 4.038, 5.936], [4.683, 3.237, 11.84], [5.264, 7.334, 12.57], [8.233, 1.349, 10.158], [0.161, 3.307, 5.904], [8.515, 2.015, 5.731], [7.203, 4.165, 11.872], [0.538, 9.03, 14.798], [0.242, 1.331, 10.382], [2.916, 2.706, 9.912], [10.374, 0.946, 11.933], [6.093, 1.425, 9.042], [7.073, 1.446, 6.162], [10.377, 5.223, 7.656], [4.625, 1.343, 8.36], [3.629, 8.592, 6.016], [8.739, 4.986, 9.792], [6.535, 8.962, 6.011], [9.963, 1.967, 6.434], [4.356, 5.309, 8.275], [2.678, 4.891, 11.767], [9.2, 5.596, 5.336], [3.578, 3.916, 10.835], [2.977, 0.091, 10.228], [6.08, 7.925, 11.295], [9.458, 9.97, 8.939], [1.372, 5.433, 5.384], [4.016, 4.548, 5.264], [2.956, 5.472, 7.477], [5.168, 4.098, 7.551], [2.117, 0.875, 7.881], [10.221, 2.171, 12.91], [3.246, 7.139, 5.444], [9.157, 5.873, 8.509], [1.176, 10.446, 12.247], [4.255, 7.664, 23.501], [4.604, 1.304, 19.998], [0.757, 10.478, 23.456], [5.895, 10.003, 19.347], [3.958, 9.136, 19.88], [0.757, 3.859, 21.966], [4.257, 9.11, 21.979], [2.712, 4.29, 17.086], [6.009, 5.274, 21.485], [2.597, 4.353, 19.051], [5.588, 8.589, 17.796], [9.119, 5.866, 12.248], [4.256, 3.858, 21.968], [4.099, 5.283, 14.24], [0.54, 3.881, 15.12], [6.008, 10.524, 21.495], [0.756, 5.224, 23.441], [7.754, 10.478, 23.456], [7.759, 5.225, 23.441], [2.507, 5.272, 21.485], [6.754, 0.998, 18.413], [0.547, 6.564, 16.227], [2.891, 0.617, 19.453], [7.754, 2.42, 23.497], [3.053, 7.804, 14.753], [7.754, 7.665, 23.5], [2.06, 2.112, 18.493], [6.005, 6.52, 23.071], [5.874, 1.243, 16.302], [4.254, 2.418, 23.499], [0.757, 9.112, 21.982], [3.354, 6.642, 13.01], [9.342, 9.996, 15.776], [2.507, 2.744, 21.684], [9.507, 7.997, 21.69], [7.756, 9.111, 21.98], [9.505, 10.524, 21.5], [5.998, 2.7, 19.291], [6.005, 7.997, 21.688], [2.506, 10.525, 21.497], [9.506, 6.519, 23.071], [9.505, 1.277, 23.08], [2.506, 6.52, 23.071], [0.924, 9.298, 19.804], [9.51, 5.04, 19.302], [0.756, 2.42, 23.496], [9.484, 8.332, 19.222], [6.006, 1.273, 23.078], [9.424, 9.186, 17.531], [4.452, 4.141, 15.841], [3.341, 6.217, 19.041], [2.845, 8.618, 17.375], [0.376, 0.987, 15.91], [3.072, 2.132, 15.5], [8.405, 6.645, 18.921], [9.505, 2.745, 21.686], [4.26, 10.476, 23.453], [4.21, 0.227, 17.851], [4.257, 5.224, 23.442], [5.796, 2.723, 15.024], [5.319, 2.888, 17.488], [7.648, 9.11, 19.87], [2.272, 7.814, 19.152], [9.507, 5.272, 21.484], [6.004, 2.745, 21.685], [7.755, 3.859, 21.967], [2.507, 7.998, 21.689], [0.765, 4.103, 19.885], [1.462, 2.555, 16.438], [2.506, 1.275, 23.079], [7.694, 3.887, 19.731], [0.756, 7.664, 23.5], [5.891, 6.254, 18.916], [4.394, 3.892, 19.828], [8.547, 5.207, 15.153], [0.517, 4.416, 12.656], [9.985, 4.307, 17.518], [7.754, 0.868, 15.772], [1.207, 6.609, 13.424], [2.565, 10.431, 14.402], [0.474, 6.81, 19.198], [1.336, 7.482, 14.963], [8.361, 8.667, 14.741], [4.802, 9.946, 15.627], [6.811, 1.585, 12.224], [9.578, 8.184, 12.715], [8.156, 2.833, 14.234], [5.564, 5.508, 16.644], [6.674, 6.912, 14.976], [10.065, 5.104, 15.945]]}, "run_times": ["melt and quench of 2 cells with the learned potential PET-MAD, 64 runs (162 atoms): 2,434 to 6,188 s each on 4 vCPUs (AMD EPYC, Intel Xeon).", "r²SCAN relaxation, 128 runs (162 atoms): 106 to 1,242 s each on 16 vCPUs (AMD EPYC, Intel Xeon).", "HSE06 single point, 4 runs (162 atoms): 413 to 866 s each on 16 vCPUs (AMD EPYC, Intel Xeon)."]}